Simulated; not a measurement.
{"formula": "YBiCr2O6", "space_group": "R3", "property": "spontaneous polarisation and its reversal", "method": {"name": "r²SCAN+U (U = 1 eV on Cr), by the Berry phase along a path from a relaxed non-polar structure, at 0 K", "program": "The DFT code, with our own scripts for that structure, the path, the branch and the barrier", "known_error": "In our tests on 22 ferroelectric phases, the polarisation at 0 K was typically 28% from the one measured at finite temperature and usually too high, by half or more in all five with barriers under 5 meV per atom. At worst it was 6.6 times the measured one in SrBi₂Ta₂O₉ and 3.5 times in Sn₂P₂S₆, or 1.9 and 2.3 times other published values, which we took up only after seeing those misses. No measurement tests the barrier or the field."}, "notes": ["The polarisation is the change from the reference, a non-polar structure halfway to the reversed crystal, on the one branch that the Berry phase follows over 5 points of a path from there to the crystal, which are interpolated and not relaxed. It is the charge that this route carries, and one that moves other atoms, or turns whole molecules, can give another size or the opposite sign.", "The reference was relaxed with its symmetry held, and is given with its own axes, origin and order of sites.", "The shifts of the crystal's sites run from the reference to the crystal, and are measured from the mean of the O atoms.", "The reference is the top of the path. Another route could be easier.", "The ideal field comes from the path's steepest slope of the energy against the polarisation, with the whole crystal turning over at once. Real crystals switch at far lower fields, by moving the walls between domains, if they don't break down first.", "The search went on to far references, which take a large shear, or a shift of over 1.2 Å for some atom or 0.56 Å as a root mean square.", "Of three far references that were found, DFT was given only the one that a learned potential, PET-OMat, chose after relaxing each itself. No value here is the potential's.", "References were sought only in the crystal's primitive cell. An antipolar order that needs a larger cell wasn't tried, and could lie far lower, even below the crystal.", "Where a cation has a lone pair, as Pb, Bi and Sn can, r²SCAN can greatly overstate the polar distortion, as it did in PbTiO₃ and Sn₂P₂S₆.", "The values leave out spin–orbit coupling.", "The remaining notes are on the crystal's structure and ground state.", "In our tests on oxides, the gap in r²SCAN with a U missed measured ones by 0.5 eV on average, and was about as often too wide as too narrow.", "With spin–orbit coupling a gap in r²SCAN+U is usually too narrow, so it needn't be nearer the real one than the gap without.", "r²SCAN+U can choose the wrong magnetic order, or give one to a crystal that really has none."], "structure": {"cell": {"a": 5.466, "c": 13.326}, "sites": [["Y", "3a", 0, 0, 0], ["Bi", "3a", 0, 0, 0.5001], ["Cr", "3a", 0, 0, 0.2287], ["Cr", "3a", 0, 0, 0.7293], ["O", "9b", 0.0823, 0.7335, 0.3036], ["O", "9b", 0.098, 0.3455, 0.8051]], "relaxed_in": "r²SCAN+U (U = 1 eV on Cr)", "starting_structure": "a calculated one from the Alexandria database"}, "values": {"spontaneous_polarisation_μC_per_cm2": 51.9, "switching_barrier_upper_bound_meV_per_atom": 10.5, "polar_well_depth_upper_bound_meV_per_atom": 10.5, "ideal_switching_field_upper_bound_MV_per_cm": 4.4, "its_components_along_the_axes_μC_per_cm2": {"c": 51.9}, "quanta_between_branches_μC_per_cm2": {"c": 186}, "shifts_along_the_polarisation_Å": {"Y": 0.39, "Bi": 0.39, "Cr1": 0.09, "Cr2": 0.12, "O1": -0.01, "O2": 0.01}, "reference_band_gap_eV": 2.37, "reference_energy_above_the_crystal_meV_per_atom": 10.5, "reference_structure": {"space_group": "R32", "cell": {"a": 5.487, "c": 12.962}, "sites": [["Y", "3a", 0, 0, 0], ["Bi", "3b", 0, 0, 0.5], ["Cr", "6c", 0, 0, 0.2506], ["O", "9d", 0.5926, 0, 0], ["O", "9e", 0.421, 0, 0.5]]}}, "ground_state": {"method": "r²SCAN+U", "program": "dft", "energy_above_hull_meV_per_atom": 49, "magnetic_order": "ferrimagnetic"}, "notes_on_the_results": {"notes": ["The path has a gap at every point that was calculated.", "A far one, in space group R-3, lies 114 meV per atom above the crystal. It gives no polarisation, since a point on the way to it came out with no gap, or one under 0.15 eV, which in a magnet may be a failing of the calculation.", "The remaining notes are on the crystal's structure and ground state.", "Its opposed Cr moments are equal, as in an antiferromagnet, and it counts as ferrimagnetic only because no symmetry relates their sites."]}, "run_times": {"this_property": ["r²SCAN+U relaxation, 3 runs (10 atoms, spin-polarised): from 8 s (81 k-points, 2 steps) to 28 s (98 k-points, 16 steps) on 16 vCPUs (AMD EPYC), summing to 48 s.", "r²SCAN+U single point (10 atoms, 7×7×7 k-mesh, spin-polarised): 29 s on 4 vCPUs (AMD EPYC).", "r²SCAN+U single point (10 atoms, 320 k-points, spin-polarised): 11 s on 16 vCPUs (AMD EPYC).", "r²SCAN+U single point with band energies, 5 runs (10 atoms, spin-polarised): from 10 s (7×7×7 k-mesh, bands at 30 k-points) to 15 s (320 k-points, bands at 90 k-points) on 16 vCPUs (AMD EPYC), summing to 66 s.", "r²SCAN+U single point with Berry-phase polarisation, 10 runs (10 atoms, spin-polarised): from 16 s (5×5×5 k-mesh) to 21 s (6×6×6 k-mesh) on 4 vCPUs (AMD EPYC), summing to 3.0 min.", "The learned potential PET-OMat, screening of polarisation-switching paths (10 atoms, 3 paths): 23 s on 4 vCPUs (AMD EPYC).", "r²SCAN+U single point with Berry-phase polarisation, stopped by an error, 2 runs (10 atoms, 5×5×5 k-mesh, spin-polarised): 17 to 18 s each on 16 vCPUs (AMD EPYC).", "Together these used 58 vCPU-minutes."]}}